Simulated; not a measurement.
{"formula": "SmMn2Si2", "space_group": "I4/mmm", "property": "plasma frequency and Fermi velocity", "method": {"name": "r²SCAN", "program": "Our DFT code and BoltzTraP2 26.3.1", "known_error": "In our tests on 28 metals, its plasma frequencies missed the measured ones by 13% in the median and were mostly too high, most of all in the magnets Fe and FeSn, at 1.7 and 2.6 times the measured."}, "notes": ["BoltzTraP2 interpolated the bands from 210 irreducible k-points. The sums over the Fermi surface are at 300 K, without spin–orbit coupling. The plasma frequency is Drude's, unscreened. All electrons are taken to have one mean free path λ, which isn't calculated. Correlations that make electrons heavier are left out.", "These are the figures of the magnetic order that is given, and can change much with that order.", "The remaining notes are on the crystal's structure and ground state.", "Sm is calculated as trivalent, with its 4f electrons held in the core, so their moment and levels are left out. Its PAW file is pslibrary's, regenerated with an added f projector that was set by agreement with VASP.", "r²SCAN can give a metal moments that are too large, or that the real one lacks, and can choose the wrong order.", "r²SCAN's large moments on Mn made several metals' volumes over 5% too large in our tests."], "values": {"plasma_frequency_eV": 2.45, "rms_fermi_velocity_1e5_m_per_s": 2.43, "resistivity_times_mean_free_path_1e-16_ohm_m2": 20.5, "lowest_plasma_frequency_eV": 2.18, "highest_plasma_frequency_eV": 2.91, "resistivity_times_mean_free_path_along_best_axis_1e-16_ohm_m2": 14.9, "resistivity_times_mean_free_path_along_worst_axis_1e-16_ohm_m2": 25.2}, "structure": {"cell": {"a": 4.08, "c": 10.419}, "sites": [["Sm", "2a", 0, 0, 0], ["Mn", "4d", 0, 0.5, 0.25], ["Si", "4e", 0, 0, 0.3836]], "relaxed_in": "r²SCAN", "starting_structure": "a calculated one from the Materials Project"}, "ground_state": {"method": "r²SCAN", "program": "our DFT code", "energy_above_hull_meV_per_atom": 0, "magnetic_order_without_4f_moments": "antiferromagnetic"}, "notes_on_the_results": {"notes": ["The plasma frequency is 2.18 eV in the ab plane and 2.91 along c, with a root mean square of 2.45.", "The resistivity times λ is 25.2 × 10⁻¹⁶ Ω m² in the ab plane and 14.9 along c, with a harmonic mean of 20.5."]}, "run_times": {"this_property": ["Our DFT code, r²SCAN single point with band energies (5 atoms, 972 k-points, bands at 89 k-points, spin-polarised): 22 s on 4 vCPUs (AMD EPYC).", "Our DFT code, r²SCAN single point with band energies, 2 runs (5 atoms, 972 k-points, spin-polarised): 13 s (bands at 210 k-points) and 15 s (bands at 320 k-points) on 16 vCPUs (AMD EPYC).", "BoltzTraP2, band interpolation and Boltzmann transport, 2 runs (5 atoms, 6 bands): 4 s (89 irreducible k-points) and 5 s (210 irreducible k-points) on 4 vCPUs (AMD EPYC).", "Together these used 9.5 vCPU-minutes."]}}